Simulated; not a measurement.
{"formula": "Na2BaAg2Sb2", "space_group": "R-3m", "property": "electric field gradients and quadrupole couplings", "method": {"name": "r²SCAN+rVV10", "program": "dft", "known_error": "In our tests on 74 crystals, 83 quadrupole couplings of various elements lay typically 10% from the measured ones, and within 25% four times in five, though small ones can be far off."}, "notes": ["The gradients are for atoms at rest. Vzz is the tensor's principal value of largest size. A coupling is the size of eQVzz/h, for the isotope's tabulated quadrupole moment Q (Stone, IAEA, INDC(NDS)-0833, 2021).", "Spin–orbit coupling is left out, which can move the gradients at and beside Sb. In our tests it moved some heavy elements' by next to nothing, and Bi's in Bi₂Se₃ by over half."], "caution": "The crystal's structure or ground state is in some doubt; see the notes after the results.", "structure": {"cell": {"a": 4.862, "c": 28.078}, "sites": [["Na", "6c", 0, 0, 0.137], ["Ba", "3a", 0, 0, 0], ["Ag", "6c", 0, 0, 0.4186], ["Sb", "6c", 0, 0, 0.2523]], "relaxed_in": "r²SCAN+rVV10", "starting_structure": "a calculated one from the Alexandria database"}, "values": {"sites": {"Na": {"Vzz_1e21_V_per_m2": -0.198, "asymmetry": 0.0, "isotope": "23Na", "quadrupole_coupling_size_MHz": 0.498, "highest_NQR_line_MHz": 0.249}, "Ba": {"Vzz_1e21_V_per_m2": 0.112, "asymmetry": 0.0, "isotope": "137Ba", "quadrupole_coupling_size_MHz": 0.638, "highest_NQR_line_MHz": 0.319}, "Ag": {"Vzz_1e21_V_per_m2": 16.3, "asymmetry": 0.0}, "Sb": {"Vzz_1e21_V_per_m2": -10.0, "asymmetry": 0.0, "Vzz_axis": "along c", "isotope": "121Sb", "quadrupole_coupling_size_MHz": 132, "highest_NQR_line_MHz": 39.5}}}, "ground_state": {"method": "r²SCAN+rVV10", "program": "dft", "energy_above_hull_meV_per_atom": 5, "magnetic_order": "none"}, "notes_on_the_results": {"notes": ["By Löwdin's projections, Sb's p orbital along the axis of Vzz holds 1.52 electrons, and the two across it 1.40 each on average. These counts move charge from anions to cations, so they compare only between sites with like neighbours, and to about 0.03 electron. In our tests an imbalance of under 0.2 electron followed the gradient poorly.", "The remaining notes are on the crystal's structure and ground state.", "In r²SCAN+rVV10, a gap as narrow as this crystal's is often half the real one, or less."]}, "run_times": {"this_property": ["r²SCAN+rVV10 single point with electric field gradients, 2 runs (7 atoms): 11 s (1,323 k-points) and 22 s (2,646 k-points) on 16 vCPUs (Intel Xeon).", "r²SCAN+rVV10 single point (7 atoms, 500 k-points): 41 s on 4 vCPUs (Intel Xeon).", "Together these used 12 vCPU-minutes."]}}